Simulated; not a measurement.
{"formula": "BaPdZnSn2", "space_group": "P4/nmm", "property": "orbital make-up of the electronic states", "method": {"name": "r²SCAN, with Löwdin's projections of the states", "program": "our DFT code", "known_error": "In our tests on 61 crystals, our DFT code and VASP agreed within 0.05 eV on a centre and 1 point on a share nine times in ten, but another choice of orbitals often changes a share by 10 to 60% of itself, and typically moves a centre by 0.1 eV, or by 0.3 for an early metal's d and 0.7 for a metal's p."}, "notes": ["Our DFT code projects the states on free atoms' orbitals, made orthogonal by Löwdin's method, and our own script averages over energy, so counts and shares are approximate.", "A shell's centre is the mean energy of the middle 80% of its filled states, over all its element's atoms, and its marks are the means around their 10% and 90% points. Its count includes its share of the bonds, so a formally empty shell has one too.", "In our tests against measurement (in arXiv:1505.05245 and arXiv:2007.11150), r²SCAN put the d states of Zn and Cd 1.6 to 3.2 eV too high.", "Energies are from the Fermi level, and states are counted down to −12 eV, or −17 for Ba 5p, Zn 3d, Sn 5s and Sn 5p. A shell may have gaps between its marks, so its centre is a mean and needn't be a level. Weight in a distant band can pull a mark far out, and the centre too.", "Densities of states are of both spins, and are converged to about 5%, except beside narrow peaks and in dips. Those at the Fermi level are averaged over about 0.1 eV, so beside a steep edge they take in its tail.", "The rest of the states lies in shells that aren't named, such as most elements' outer s, or in no orbital, as between the atoms. Most metals' empty p shells aren't projected on, so their neighbours' counts and shares take in part of that weight.", "The empty d shell of Ba is projected on for the shares, and not for the counts.", "The d shell of Ba is wide enough to take in part of the neighbours' states, so its weight at the Fermi level can be too high.", "These states are calculated without spin–orbit coupling, which would split Ba 5p and Sn 5p."], "values": {"filled_shells": {"Ba 5p": {"electrons_per_atom": 6.0, "centre_eV": -13.52, "lower_mark_eV": -13.6, "upper_mark_eV": -12.9}, "Pd 4d": {"electrons_per_atom": 9.4, "centre_eV": -3.22, "lower_mark_eV": -4.4, "upper_mark_eV": -2.0}, "Zn 3d": {"electrons_per_atom": 10.0, "centre_eV": -7.38, "lower_mark_eV": -7.7, "upper_mark_eV": -7.1}, "Sn 5s": {"electrons_per_atom": 1.6, "centre_eV": -7.3, "lower_mark_eV": -9.0, "upper_mark_eV": -2.6}, "Sn 5p": {"electrons_per_atom": 3.3, "centre_eV": -2.41, "lower_mark_eV": -5.8, "upper_mark_eV": -0.5}}, "states_at_the_fermi_level_per_eV_per_atom": 0.4, "mean_states_per_eV_per_atom_in_ranges_from_the_fermi_level": {"−1.5 to 0 eV": 0.53, "−0.3 to 0 eV": 0.4, "0 to 0.3 eV": 0.38, "0 to 1.5 eV": 0.31}, "shares_at_the_fermi_level_percent": {"Sn 5p": 51, "Ba 5d": 19, "Pd 4d": 13, "Sn 5s": 6, "the rest": 11}, "states_at_the_fermi_level_per_eV_per_atom_of_its_element": {"Ba 5d": 0.38, "Pd 4d": 0.26, "Zn 3d": 0.009, "Sn 5s": 0.061, "Sn 5p": 0.51}}, "structure": {"origin_choice": 2, "cell": {"a": 4.718, "c": 11.216}, "sites": [["Ba", "2c", 0.25, 0.25, 0.2463], ["Pd", "2c", 0.25, 0.25, 0.6224], ["Zn", "2a", 0.75, 0.25, 0], ["Sn", "2b", 0.75, 0.25, 0.5], ["Sn", "2c", 0.25, 0.25, 0.8646]], "relaxed_in": "r²SCAN", "starting_structure": "a calculated one from the Open Quantum Materials Database"}, "ground_state": {"method": "r²SCAN", "program": "our DFT code", "energy_above_hull_meV_per_atom": 31, "magnetic_order": "none"}, "notes_on_the_results": {"notes": ["Within 1.5 eV of the Fermi level the density of states, per eV and atom and averaged over about 0.1 eV, is highest (0.63) at −1.05 eV. Within 1.5 eV of the Fermi level it is lowest (0.20) at +1.25 eV."]}, "run_times": {"this_property": ["Our DFT code, r²SCAN single point with density of states, 2 runs (10 atoms, 256 k-points, 1,176-point k-mesh for the density of states): 23 s each on 16 vCPUs (AMD EPYC).", "Of these, the runs added for the analysis of the shells (methods run: r²SCAN) used 6.1 vCPU-minutes.", "Of these, the runs added for the analysis of the Fermi level (methods run: r²SCAN) used 6.1 vCPU-minutes.", "A calculation may also rest on runs that weren't added for it."]}}